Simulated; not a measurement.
{"formula": "Ca2InAl", "space_group": "Fm-3m", "property": "Bader charges", "method": {"name": "r²SCAN, with Bader's analysis of the density", "program": "our DFT code", "known_error": "In our tests on over 100 crystals, our DFT code's and VASP's mean charges of an element differed by 0.01 e in the median, and by about 0.3 e at most, in perchlorates, where our DFT code's match a calculation with all the electrons."}, "notes": ["A Bader charge is not an oxidation state: in a salt it's usually smaller, and in an alloy it also counts how the atoms share the space.", "Our own script averages the atoms' charges, and gives any maximum of the density on a bond between two like atoms of a non-metal or metalloid to those atoms.", "Electrons between the atoms, as in an electride, count as an atom's unless the density has a maximum there."], "values": {"mean_charges_e": {"Ca": 1.29, "In": -1.34, "Al": -1.24}, "mean_basin_volumes_Å3": {"Ca": 15.3, "In": 40.0, "Al": 37.2}}, "structure": {"cell": {"a": 7.555}, "sites": [["Ca", "8c", 0.25, 0.25, 0.25], ["In", "4a", 0, 0, 0], ["Al", "4b", 0.5, 0.5, 0.5]], "relaxed_in": "r²SCAN", "starting_structure": "a calculated one from the Alexandria database"}, "ground_state": {"method": "r²SCAN", "program": "our DFT code", "energy_above_hull_meV_per_atom": 72, "magnetic_order": "none"}, "run_times": {"this_property": ["Our DFT code, r²SCAN single point with Bader charges (4 atoms, 2,000 k-points): 10 s on 4 vCPUs (Intel Xeon)."]}}